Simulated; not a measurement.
{"formula": "SrNiSn3", "space_group": "I4mm", "property": "dilute substitutional solute", "of": {"solute": "Rh"}, "method": {"name": "r²SCAN supercell, relaxed in a fixed cell and corrected for its strain", "program": "dft", "known_error": "In pure non-magnetic metals, plain r²SCAN missed 22 measured heats of solution by 0.13 eV on average and up to 0.5, 32 changes of volume by 0.6 Å³ and up to 3.8, with transition metals' the worst, and 18 bindings with a vacancy by 0.07 eV and up to 0.2, and all three heats at saturation were 0.3 to 0.7 eV too high; no compound was checked."}, "notes": ["One atom of Rh took the place of one of Ni or Sn or Sr in a supercell of 50 atoms that repeats every 10.6 Å, and the atoms were relaxed in the fixed cell. Each of four unlike sites was calculated.", "An element's sites are numbered in the order in which the structure lists them.", "The values leave out spin–orbit coupling."], "structure": {"cell": {"a": 4.74, "c": 10.919}, "sites": [["Sr", "2a", 0, 0, 0], ["Ni", "2a", 0, 0, 0.3408], ["Sn", "2a", 0, 0, 0.5688], ["Sn", "4b", 0, 0.5, 0.2499]], "relaxed_in": "r²SCAN", "starting_structure": "a measured one from the Crystallography Open Database"}, "values": {"replaces": "Ni", "heat_of_solution_from_its_element_eV": -1.23, "chemical_potential_of_the_replaced_atom_for_that_heat_from_its_element_eV": -0.42, "heat_of_solution_at_saturation_eV": -0.05, "change_of_volume_Å3_per_solute_atom": 5.4}, "ground_state": {"method": "r²SCAN", "program": "dft", "energy_above_hull_meV_per_atom": 7, "magnetic_order": "none"}, "notes_on_the_results": {"notes": ["Its heat of solution on Ni is −1.23 eV, counted from fcc Rh (space group Fm-3m), so dissolving it gives off heat. That is for the growth of the host that favours the solute most, with a chemical potential, counted from the element at 0 K, of −0.42 eV for Ni, in equilibrium with elemental Sn and solid NiSn. The heat would be 0.28 eV on Sn1, 0.54 eV on Sn2 and 1.11 eV on Sr, in the growth that favours each. So those differences needn't be site preferences. The Rh prefers the site of Ni to that of Sn1 by 1.54 eV where the host is grown poorest in Ni or Sr, and the site of Ni to that of Sn1 by 1.48 eV where it is poorest in Sn. At saturation the heat on Ni is −0.05 eV, with chemical potentials, counted from the elements at 0 K, of −1.15 eV for Rh and −0.39 eV for Ni, in equilibrium with solid NiSn, solid RhSn₂ from the Materials Project and solid Ni₆Sn₅ from our own calculations. That heat depends on how stable solid Ni₆Sn₅ really is, for which only a predicted structure was used. With little or no cost even then, it may dissolve far beyond the dilute limit, or form a compound that isn't listed.", "With the Rh on Ni, relaxing moves the nearest atoms: 5 Sn by 0.05 Å outwards on average. The Rh ends 0.03 Å off the site, and as nearest neighbours has 5 Sn at 2.55 to 2.63 Å. By the cell's stress and the host's bulk modulus, each atom of Rh would swell the crystal by 5.4 Å³, or 22% of a mean atom's volume. The Rh has next to no moment.", "On Sn1 the Rh would change the volume by −14.4 Å³, and has 4 Sn at 2.69 Å and 1 Ni at 2.73 Å. On Sn2 it would change the volume by −15.0 Å³, and has 2 Ni at 2.64 Å and 2 Sn at 2.65 to 2.67 Å. On Sr it would change the volume by −3.4 Å³, ends 1.47 Å off the site, and has 1 Ni at 2.60 Å and 8 Sn at 2.70 to 2.84 Å.", "No site between the atoms was calculated. Each cell was relaxed again after the Rh had been pushed 0.3 Å off its place, so that no symmetry could hold it. That gained no more than 0.02 eV. A lower form may still have been missed. Zero-point motion and the entropy of vibrations are left out."]}, "run_times": {"this_property": ["Choice of a supercell: 2 s on 16 vCPUs (AMD EPYC).", "r²SCAN single point, 11 runs: from 24 s (5 atoms, 1,500 k-points) to 5.6 min (50 atoms, 150 k-points) on 16 vCPUs (AMD EPYC), summing to 25 min.", "r²SCAN relaxation in a fixed cell, 12 runs (50 atoms, 12 k-points): from 38 s (4 steps) to 1.8 min (13 steps) on 16 vCPUs (AMD EPYC), summing to 12 min.", "Together these used 9.7 vCPU-hours.", "Its runs, timed or not, include those on the perfect crystal, but not any shared ones behind its elements' energies and its competing phases."]}}